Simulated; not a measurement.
{"formula": "Fe2Ni9Ir", "space_group": "P4/mmm", "property": "Bader charges", "method": {"name": "r²SCAN, with Bader's analysis of the density", "program": "our DFT code", "known_error": "In our tests on over 100 crystals, our DFT code's and VASP's mean charges of an element differed by 0.01 e in the median, and by about 0.3 e at most, in perchlorates, where our DFT code's match a calculation with all the electrons."}, "notes": ["Sites are numbered by element in the order of the structure's list, and are given only where an element's atoms differ by 0.05 e or more.", "A Bader charge is not an oxidation state: in a salt it's usually smaller, and in an alloy it also counts how the atoms share the space.", "Our own script averages the atoms' charges, and gives any maximum of the density on a bond between two like atoms of a non-metal or metalloid to those atoms.", "Electrons between the atoms, as in an electride, count as an atom's unless the density has a maximum there.", "The values leave out spin–orbit coupling.", "The remaining notes are on the crystal's structure and ground state.", "r²SCAN puts the magnetic metals Cr, Fe and Co too low in energy beside many of their compounds, so one that has been made can seem unstable, most of all where that element is among its competing phases.", "The magnetic orders were compared without spin–orbit coupling, which is strong on Ir, and can change which is lowest.", "r²SCAN can give a metal moments that are too large, or that the real one lacks, and can choose the wrong order."], "values": {"mean_charges_e": {"Fe": 0.52, "Ni": -0.05, "Ir": -0.54}, "charges_of_unlike_sites_e": {"Ni1": 0.17, "Ni2": -0.18, "Ni3": -0.15, "Ni4": 0.0}, "mean_basin_volumes_Å3": {"Fe": 10.2, "Ni": 10.8, "Ir": 16.0}}, "structure": {"cell": {"a": 3.542, "c": 10.651}, "sites": [["Fe", "2g", 0, 0, 0.337], ["Ni", "1c", 0.5, 0.5, 0], ["Ni", "2e", 0, 0.5, 0.5], ["Ni", "2h", 0.5, 0.5, 0.3357], ["Ni", "4i", 0, 0.5, 0.1725], ["Ir", "1a", 0, 0, 0]], "relaxed_in": "r²SCAN", "starting_structure": "a calculated one from the Alexandria database"}, "ground_state": {"method": "r²SCAN", "program": "our DFT code", "energy_above_hull_meV_per_atom": 26, "magnetic_order": "ferromagnetic"}, "run_times": {"this_property": ["Our DFT code, r²SCAN single point with Bader charges (12 atoms, 726 k-points, spin-polarised): 47 s on 16 vCPUs (AMD EPYC)."]}}